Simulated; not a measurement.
{"material": "amorphous SiO₂/largely crystalline HfO₂ with an oxide layer of 75% Sc and 25% Mg", "family": "dipole layers between amorphous silica and largely crystalline hafnia", "design": {"dopant": "Mg", "codopant": "Sc", "share": 75}, "added_cations_1e14_per_cm2": {"Mg": 1.81, "Sc": 5.44}, "method": "Learned potentials made this structure. NEP89 quenched the two films, and PET-MAD relaxed them, and then, with every mass set to 25 u, melted the middle of the stack at 5000 K, held it at 3200 K for 4.5 ps, cooled it to 1400 K in 9 ps and then to 100 K, and relaxed it. r²SCAN at 500 eV (PAW, Γ point, dipole correction) then relaxed it for up to 12 steps, towards 0.12 eV/Å. Atoms tagged 0 stayed where the potentials put them, and those tagged 2 moved as one body. The undoped stacks' and crystalline oxides' values were calculated beforehand in the DFT code, with the same PAW files. A threshold shift is the vacuum step of a blank, which is the same stack with a layer of HfO₂, less this stack's.", "check_against_measurements": "This method missed its check: for six elements, differences between mean shifts were 0.32 V off, where 0.25 was allowed and predicting no change gives 0.44. That supports a large change's direction, and not its size. The other quantities are unchecked. Measured with Sc alone, in other stacks: −0.05 V for a whole film of its oxide, with fixed charge taken out (Adachi et al., ECS Transactions 11(4), 157, 2007).", "limits": "There is no silicon channel, gate metal or fixed charge, and the layer was put at the interface by hand. The potentials have no explicit long-range electrostatics. PET-MAD's energies favour large dipoles more than r²SCAN's do, so it probably exaggerates differences between layers. The slab's free faces can set its gap. The melt's height is fixed by an assumed volume for each oxide, which the added thickness mostly repeats.", "note": "This is one small glass. Its step scatters from glass to glass by 0.6 to 1.2 V, depending on the layer, so only the mean of many is a prediction. A state's shares are as the DFT code divides it among the atoms, and another division would give other shares.", "zero_of_the_shifts": "The blank only adds HfO₂ to HfO₂, which should shift nothing, yet its vacuum step lies 0.26 ± 0.05 V from that of the stack with no layer, for an unknown cause. So the zero of these shifts is unsure by about that much, and those from the blank were mostly more negative than the measured ones. This layer's mean shift is negative from the blank and positive from the stack with no layer, so the calculation doesn't show which way it moves a threshold.", "threshold_shift_of_all_cells_V": {"mean": -0.183, "standard_error": 0.07, "cells": 128, "mean_from_the_stack_with_no_layer": 0.082}, "r2SCAN": {"vacuum_step_hafnia_less_silica_eV": -0.464, "slab_gap_eV": 3.266, "highest_filled_state_shares": {"O": 0.94, "Si": 0.0, "Hf": 0.05, "Mg": 0.0, "Sc": 0.0}, "lowest_empty_state_shares": {"O": 0.52, "Si": 0.45, "Hf": 0.0, "Mg": 0.0, "Sc": 0.03}, "threshold_shift_V": -1.176, "largest_force_left_eV_per_angstrom": 0.094, "dopants": {"Mg": {"effective_coordination_number": 4.68, "oxygen_bond_angstrom": 2.016, "share_of_its_oxygens_on_Si": 0.75, "share_of_its_oxygens_on_Hf": 0.5}, "Sc": {"effective_coordination_number": 4.77, "oxygen_bond_angstrom": 2.043, "share_of_its_oxygens_on_Si": 0.27, "share_of_its_oxygens_on_Hf": 0.68}}, "Si_O_Si_bridges": 40, "oxygens_on_one_Si": 15, "O_O_bonds": 0}, "HSE06_on_that_structure": {"vacuum_step_hafnia_less_silica_eV": -0.519, "slab_gap_eV": 4.237}, "structure_from_the_learned_potentials": {"cell_angstrom": [10.5, 10.5, 29.0], "elements": "O O Si O Si O Si O O O O Si O Si O O Si O O O O O O Si O O O O Si O O O Si Si Si O O Si O O Si O Si O O Si Si O O Si O Si Si O Si Si O O O O O O O O O O O Si O O Si Si O O Hf Hf O O O Hf Hf O O O O Hf Hf O Hf O Hf Hf O O O O O O O Hf Hf O O O O O O O O O Hf Hf O O O Hf Hf O O Hf O Hf O O O O Hf O Hf Hf O Hf Hf O O O O O Hf O Hf O O O O Mg O O O Sc O Sc Sc O Sc Sc Mg O Sc O O O O", "tags": "0000110011101101010100000011000010000101101100111010111101000110010010101112212211121221222121112122111121111221121212222122211122211222121212211111111111111111111", "positions_angstrom": [[2.664, 7.051, 7.676], [5.564, 3.476, 8.148], [6.219, 0.589, 7.178], [2.446, 10.055, 9.088], [4.225, 4.059, 11.975], [6.211, 9.984, 10.199], [6.163, 3.412, 6.647], [1.375, 8.033, 5.644], [10.079, 0.41, 12.894], [6.903, 6.753, 10.367], [1.254, 10.244, 14.857], [8.824, 4.387, 7.465], [7.858, 6.93, 13.476], [2.47, 9.161, 15.112], [7.292, 1.156, 8.29], [0.55, 5.319, 10.551], [5.41, 6.345, 6.154], [4.038, 7.218, 9.959], [6.736, 7.254, 5.844], [0.115, 10.106, 10.348], [0.376, 8.959, 7.895], [8.032, 5.595, 8.145], [9.531, 3.603, 8.706], [0.558, 3.048, 8.728], [3.46, 4.846, 8.726], [6.916, 9.828, 6.443], [2.441, 8.141, 13.834], [8.468, 0.895, 10.724], [0.179, 8.973, 6.297], [4.008, 6.889, 5.46], [3.392, 2.081, 8.748], [5.607, 4.732, 5.83], [1.264, 4.092, 11.352], [7.649, 8.38, 6.635], [3.836, 6.4, 8.603], [9.908, 4.815, 6.325], [5.872, 1.86, 6.181], [10.231, 10.27, 14.396], [5.21, 6.528, 7.752], [1.321, 7.887, 10.201], [10.059, 4.929, 16.012], [7.77, 8.082, 8.246], [9.03, 7.858, 12.964], [9.404, 7.126, 9.87], [9.162, 8.438, 5.998], [3.307, 0.58, 8.125], [7.97, 6.804, 9.212], [9.258, 0.203, 15.571], [0.688, 3.774, 12.775], [0.934, 4.253, 6.219], [2.777, 4.667, 11.499], [4.21, 3.451, 9.012], [7.28, 0.497, 9.759], [5.214, 8.418, 12.703], [1.072, 9.247, 9.334], [9.515, 10.364, 11.484], [0.987, 2.714, 5.598], [4.74, 3.362, 10.571], [1.383, 4.032, 7.749], [1.86, 5.415, 5.586], [4.829, 0.07, 7.874], [1.121, 2.9, 10.226], [8.652, 9.016, 11.874], [2.594, 0.757, 6.67], [7.766, 3.491, 6.666], [0.582, 3.727, 15.679], [0.278, 0.039, 5.79], [2.464, 6.873, 6.056], [10.378, 7.083, 12.358], [0.528, 1.597, 7.979], [0.205, 6.844, 10.717], [1.073, 1.298, 6.449], [7.417, 1.786, 18.696], [2.348, 5.171, 17.428], [9.04, 5.324, 19.393], [2.523, 8.706, 23.12], [1.053, 8.709, 21.726], [2.197, 8.238, 16.456], [9.024, 8.717, 21.519], [2.525, 1.704, 23.119], [3.73, 8.672, 19.423], [2.356, 3.393, 19.325], [7.431, 7.084, 16.484], [1.378, 10.457, 23.54], [9.638, 8.658, 14.28], [2.524, 5.202, 23.117], [10.441, 3.455, 22.004], [3.183, 3.226, 15.745], [7.778, 5.208, 23.104], [3.822, 6.955, 23.489], [5.187, 6.957, 22.014], [3.21, 1.354, 19.501], [3.821, 10.455, 23.495], [4.936, 3.483, 19.805], [2.882, 1.473, 17.616], [5.089, 6.715, 15.095], [9.024, 1.707, 21.522], [5.875, 1.079, 13.883], [1.056, 5.205, 21.721], [5.185, 10.456, 22.016], [4.945, 2.379, 14.98], [10.364, 6.927, 19.816], [0.066, 2.012, 17.82], [9.862, 3.535, 19.929], [3.77, 8.71, 21.534], [4.907, 5.273, 17.798], [4.955, 6.841, 19.924], [5.218, 8.584, 18.025], [5.526, 1.822, 16.888], [6.299, 8.708, 21.72], [5.188, 3.456, 22.013], [1.711, 3.031, 17.331], [7.95, 9.655, 18.182], [6.302, 1.705, 21.727], [5.774, 4.177, 15.301], [10.443, 6.957, 22.002], [9.24, 8.649, 19.404], [9.074, 6.96, 23.472], [6.631, 10.454, 23.538], [7.776, 8.708, 23.105], [9.027, 5.208, 21.519], [3.517, 5.105, 19.32], [1.377, 3.457, 23.54], [9.073, 10.459, 23.482], [3.774, 1.703, 21.533], [4.923, 0.125, 19.683], [6.253, 6.815, 18.252], [10.134, 5.245, 17.666], [7.779, 1.705, 23.109], [10.439, 10.459, 22.007], [3.822, 3.452, 23.489], [6.962, 5.834, 14.938], [9.312, 1.712, 19.244], [6.302, 5.208, 21.719], [6.632, 3.46, 23.535], [1.38, 6.954, 23.535], [7.378, 4.855, 18.443], [9.072, 3.458, 23.475], [1.12, 6.951, 17.536], [3.773, 5.202, 21.533], [8.437, 9.005, 16.329], [1.055, 1.708, 21.724], [6.633, 6.958, 23.533], [10.046, 10.438, 19.908], [2.735, 5.536, 14.298], [1.183, 6.656, 13.961], [2.361, 10.098, 19.576], [3.815, 10.029, 15.176], [7.812, 7.152, 19.462], [5.513, 9.746, 14.264], [2.518, 7.066, 19.085], [6.149, 3.282, 18.212], [6.13, 0.095, 17.815], [10.046, 8.292, 17.56], [3.874, 5.192, 15.925], [4.098, 6.831, 13.376], [2.015, 3.651, 14.16], [6.655, 9.714, 15.932], [5.567, 8.099, 10.792], [8.588, 4.763, 15.42], [5.097, 5.323, 12.486], [3.908, 3.037, 13.209], [0.26, 6.36, 15.605]]}, "structure_after_r2SCAN": {"cell_angstrom": [10.5, 10.5, 29.0], "elements": "O O Si O Si O Si O O O O Si O Si O O Si O O O O O O Si O O O O Si O O O Si Si Si O O Si O O Si O Si O O Si Si O O Si O Si Si O Si Si O O O O O O O O O O O Si O O Si Si O O Hf Hf O O O Hf Hf O O O O Hf Hf O Hf O Hf Hf O O O O O O O Hf Hf O O O O O O O O O Hf Hf O O O Hf Hf O O Hf O Hf O O O O Hf O Hf Hf O Hf Hf O O O O O Hf O Hf O O O O Mg O O O Sc O Sc Sc O Sc Sc Mg O Sc O O O O", "tags": "0000110011101101010100000011000010000101101100111010111101000110010010101112212211121221222121112122111121111221121212222122211122211222121212211111111111111111111", "positions_angstrom": [[2.664, 7.051, 7.676], [5.564, 3.476, 8.148], [6.219, 0.589, 7.178], [2.446, 10.055, 9.088], [4.334, 3.821, 11.993], [6.136, 10.027, 10.192], [6.163, 3.412, 6.647], [1.375, 8.033, 5.644], [9.97, 0.269, 12.899], [6.945, 6.762, 10.366], [1.144, 9.86, 14.711], [8.824, 4.387, 7.465], [7.729, 6.733, 13.242], [2.319, 8.734, 14.956], [7.292, 1.156, 8.29], [0.936, 5.486, 10.292], [5.41, 6.345, 6.154], [4.019, 7.177, 9.975], [6.736, 7.254, 5.844], [0.018, 10.227, 10.269], [0.376, 8.959, 7.895], [8.032, 5.595, 8.145], [9.531, 3.603, 8.706], [0.558, 3.048, 8.728], [3.46, 4.846, 8.726], [6.916, 9.828, 6.443], [2.281, 7.716, 13.669], [8.366, 0.897, 10.797], [0.179, 8.973, 6.297], [4.008, 6.889, 5.46], [3.392, 2.081, 8.748], [5.607, 4.732, 5.83], [1.451, 4.267, 11.217], [7.649, 8.38, 6.635], [3.836, 6.4, 8.603], [9.908, 4.815, 6.325], [5.872, 1.86, 6.181], [10.103, 9.995, 14.354], [5.21, 6.528, 7.752], [1.292, 8.052, 10.267], [9.886, 4.56, 15.7], [7.77, 8.082, 8.246], [8.907, 7.666, 12.773], [9.486, 7.038, 9.699], [9.162, 8.438, 5.998], [3.307, 0.58, 8.125], [7.988, 6.801, 9.194], [9.144, -0.143, 15.549], [0.739, 4.194, 12.627], [0.934, 4.253, 6.219], [3.01, 4.698, 11.496], [4.21, 3.451, 9.012], [7.209, 0.544, 9.783], [5.095, 8.107, 12.588], [1.025, 9.342, 9.333], [9.43, 10.308, 11.456], [0.987, 2.714, 5.598], [4.816, 3.261, 10.531], [1.383, 4.032, 7.749], [1.86, 5.415, 5.586], [4.829, 0.07, 7.874], [1.187, 2.986, 10.219], [8.619, 8.897, 11.708], [2.594, 0.757, 6.67], [7.766, 3.491, 6.666], [0.412, 3.345, 15.374], [0.278, 0.039, 5.79], [2.464, 6.873, 6.056], [10.262, 6.906, 12.187], [0.528, 1.597, 7.979], [0.259, 6.877, 10.603], [1.073, 1.298, 6.449], [7.279, 1.377, 18.414], [2.195, 4.786, 17.207], [8.914, 4.9, 19.125], [2.403, 8.287, 22.847], [0.932, 8.29, 21.454], [2.068, 7.832, 16.304], [8.903, 8.298, 21.246], [2.405, 1.285, 22.847], [3.604, 8.285, 19.156], [2.234, 2.997, 19.074], [7.275, 6.67, 16.186], [1.257, 10.038, 23.268], [9.472, 8.424, 14.114], [2.404, 4.783, 22.845], [10.32, 3.036, 21.732], [3.026, 2.848, 15.554], [7.657, 4.788, 22.831], [3.702, 6.535, 23.217], [5.067, 6.537, 21.741], [3.212, 1.024, 19.18], [3.7, 10.036, 23.222], [4.798, 3.013, 19.524], [2.593, 1.063, 17.357], [4.96, 6.37, 14.928], [8.904, 1.287, 21.249], [5.675, 0.738, 13.697], [0.935, 4.785, 21.448], [5.064, 10.037, 21.744], [4.778, 1.997, 14.87], [10.264, 6.492, 19.512], [-0.163, 1.668, 17.527], [9.74, 3.118, 19.661], [3.649, 8.291, 21.261], [4.775, 4.88, 17.599], [4.843, 6.435, 19.662], [5.096, 8.17, 17.765], [5.272, 1.384, 16.744], [6.179, 8.288, 21.448], [5.068, 3.036, 21.741], [1.5, 2.653, 17.114], [7.798, 9.189, 17.972], [6.181, 1.285, 21.455], [5.657, 3.76, 15.221], [10.322, 6.537, 21.73], [9.123, 8.235, 19.147], [8.954, 6.54, 23.199], [6.511, 10.035, 23.266], [7.656, 8.288, 22.833], [8.907, 4.789, 21.246], [3.38, 4.73, 19.088], [1.257, 3.037, 23.268], [8.952, 10.04, 23.21], [3.653, 1.284, 21.261], [4.871, -0.3, 19.432], [6.15, 6.413, 17.984], [9.964, 4.816, 17.362], [7.658, 1.286, 22.837], [10.319, 10.04, 21.734], [3.701, 3.032, 23.217], [6.753, 5.427, 14.537], [9.163, 1.296, 18.987], [6.181, 4.788, 21.447], [6.512, 3.04, 23.262], [1.259, 6.534, 23.262], [7.253, 4.448, 18.19], [8.952, 3.039, 23.202], [0.962, 6.528, 17.337], [3.653, 4.783, 21.261], [8.294, 8.548, 16.104], [0.935, 1.288, 21.452], [6.513, 6.539, 23.261], [9.932, 10.028, 19.627], [2.704, 5.188, 14.162], [1.046, 6.107, 13.669], [2.329, 9.77, 19.34], [3.669, 9.597, 15.024], [7.704, 6.725, 19.201], [5.375, 9.404, 14.134], [2.392, 6.665, 18.87], [6.029, 2.894, 17.932], [6.03, -0.33, 17.612], [9.904, 7.876, 17.297], [3.768, 4.826, 15.774], [3.959, 6.501, 13.218], [1.909, 3.358, 13.993], [6.559, 9.371, 15.725], [5.564, 8.103, 10.726], [8.432, 4.426, 15.041], [5.338, 4.911, 12.672], [3.769, 2.724, 13.034], [0.126, 5.98, 15.339]]}, "run_times": ["melt and quench of 2 cells with the learned potential PET-MAD, 64 runs (163 atoms): 2,967 to 6,470 s each on 4 vCPUs (AMD EPYC, Intel Xeon).", "r²SCAN relaxation, 128 runs (163 atoms): 99 to 826 s each on 16 vCPUs (AMD EPYC, Intel Xeon).", "HSE06 single point, 4 runs (163 atoms): 669 to 952 s each on 16 vCPUs (Intel Xeon)."]}